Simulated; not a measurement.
{"formula": "La2BiNF", "space_group": "I-4m2", "property": "optical response and colour of a metal", "method": {"name": "r²SCAN", "program": "dft", "known_error": "In our tests on 21 metals, its reflectance near 633 nm missed the measured one by 4 percentage points in the median, but by 19 to 28 in copper, TiN and AuAl₂, and in an earlier test by 38 in VN."}, "notes": ["The spectrum is that of independent particles, without local fields or spin–orbit coupling. The free electrons' damping isn't calculated, but taken as 0.1 eV. The transitions between bands are smeared by 0.1 eV, and their lifetimes, which would smooth peaks and dips, are left out.", "A reflectance is a flat surface's at normal incidence, and the colour is that of its mirror reflection in daylight. They and ε are means over polarisations. The film is free-standing and has that mean ε, and the sunlight is AM1.5G. The sphere is far smaller than the wavelength, and a value for a range is a mean over photon energy. The dip is the lowest clear local minimum from 390 to 750 nm, and its place is only rough.", "r²SCAN misplaces the f levels of La, so the transitions from or to them are unreliable.", "The lowest plasmon is taken as the first energy at which ε₁ rises through zero with an ε₂ under 2, or under 5 if that zero is sharp. The strongest peak of energy loss can lie far higher."], "values": {"unscreened_plasma_energy_of_free_electrons_eV": 3.92, "least_unscreened_plasma_energy_over_polarisations_eV": 0.21, "polarisation_of_plasmon_and_onset": "across c", "lowest_plasmon_eV": 6.66, "interband_onset_eV": null, "reflectance_percent": {"450 nm": 26, "550 nm": 17, "633 nm": 17, "650 nm": 19}, "permittivity_at_633_nm": {"ε1": 4.3, "ε2": 1.5}, "dip_in_reflectance": {"wavelength_nm": 600, "reflectance_percent": 15}, "interband_ε2": {"0.5 eV": 2.6, "0.75 eV": 0.83, "1 eV": 0.82, "1.25 eV": 1.3, "1.5 eV": 1.1, "2 eV": 1.3, "3 eV": 6.6, "5 eV": 8.2}, "colour_CIELAB": {"L*": 49, "a*": 3, "b*": -15, "C*": 16}, "sunlight_absorbed_by_an_opaque_piece_percent": 58, "daylight_through_a_10_nm_film_percent": 79, "width_of_hyperbolic_range_eV": 1.31, "absorption_of_a_small_sphere_in_water_um2_per_um3": {"400 to 700 nm": 7.5, "700 to 1350 nm": 20}, "mean_interband_ε2_from_800_to_2500_nm": 1.1}, "structure": {"cell": {"a": 4.084, "c": 14.402}, "sites": [["La", "4e", 0, 0, 0.3392], ["Bi", "2a", 0, 0, 0], ["N", "2c", 0, 0.5, 0.25], ["F", "2d", 0, 0.5, 0.75]], "relaxed_in": "r²SCAN", "starting_structure": "a calculated one from the Alexandria database"}, "ground_state": {"method": "r²SCAN", "program": "dft", "energy_above_hull_meV_per_atom": 42, "magnetic_order": "none"}, "notes_on_the_results": {"notes": ["The free electrons' plasma energy is 3.92 eV (4.8 across c and 0.2 along c). The plasmon is given for light polarised across c, where the crystal conducts best. That polarisation's ε₁ first rises through zero at 1.84 eV, but with an ε₂ of 2.1 that is too damped to count as a plasmon. With such a loss a zero counts only if its width is under a fifth of its energy, and this one's width is 0.67 eV. The lowest zero that is sharp, or has little loss, is the plasmon at 6.66 eV. By axis, the lowest plasmons are: 6.66 eV (a zero at 1.84 eV is too damped) across c and 7.96 eV (a zero at 6.59 eV is too damped) along c.", "Up to 8 eV, the mean ε₂ of the transitions between bands has local peaks of 12 at 3.2 eV and 3.8 at 7.0 eV. For light polarised across c, the ε₂ of the transitions between bands is already over 1 at 0.3 eV, the lowest energy that is looked at, so no onset is given. A clear window, in which it stays under 1 just above the plasmon, is looked for only where the plasmon lies under 5 eV.", "At 633 nm, by axis, ε is 0.90 + 1.7i across c and 11 + 0.97i along c. Depending on the polarisation, it reflects 10% across c and 29% along c, a contrast of 19 points.", "Between 0.5 and 5 eV, a small sphere of it in water absorbs with its most prominent peak at 1.52 eV, where its cross-section for each volume is 51 μm² per μm³ and ε is −3.3 + 2.1i for the polarisation that absorbs most. The sphere's plasmon needs ε₁ near −3.5 and a small ε₂.", "From 0.3 eV, the lowest energy that is looked at, to 1.61 eV the crystal is hyperbolic: ε₁ is negative for one polarisation and positive for another, and in both larger in size than ε₂. The loss matters least at 0.84 eV, where ε is −27 + 4.8i across c and 9.0 + 0.07i along c. Its upper end is set by the negative ε₁, and just beyond it ε is −2.0 + 2.0i across c."]}, "run_times": {"this_property": ["r²SCAN single point with independent-particle optics (5 atoms, 512 k-points, 84 bands, k·p interpolation between the k-points): 48 s on 4 vCPUs (AMD EPYC)."]}}